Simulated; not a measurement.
{"formula": "Sc12FeAl3", "space_group": "Cmmm", "property": "Bader charges", "method": {"name": "r²SCAN, with Bader's analysis of the density", "program": "our DFT code", "known_error": "In our tests on over 100 crystals, our DFT code's and VASP's mean charges of an element differed by 0.01 e in the median, and by about 0.3 e at most, in perchlorates, where our DFT code's match a calculation with all the electrons."}, "notes": ["Sites are numbered by element in the order of the structure's list, and are given only where an element's atoms differ by 0.05 e or more.", "A Bader charge is not an oxidation state: in a salt it's usually smaller, and in an alloy it also counts how the atoms share the space.", "Our own script averages the atoms' charges, and gives any maximum of the density on a bond between two like atoms of a non-metal or metalloid to those atoms.", "Electrons between the atoms, as in an electride, count as an atom's unless the density has a maximum there.", "The remaining notes are on the crystal's structure and ground state.", "r²SCAN puts the magnetic metals Cr, Fe and Co too low in energy beside many of their compounds, so one that has been made can seem unstable, most of all where that element is among its competing phases.", "r²SCAN can give a metal moments that are too large, or that the real one lacks, and can choose the wrong order."], "structure": {"cell": {"a": 8.872, "b": 34.982, "c": 4.457}, "sites": [["Sc", "4e", 0.25, 0.25, 0], ["Sc", "4g", 0.2315, 0, 0], ["Sc", "4i", 0, 0.0622, 0], ["Sc", "4i", 0, 0.1862, 0], ["Sc", "4i", 0, 0.3137, 0], ["Sc", "4i", 0, 0.4435, 0], ["Sc", "8p", 0.2461, 0.3754, 0], ["Sc", "8q", 0.248, 0.4406, 0.5], ["Sc", "8q", 0.2497, 0.3139, 0.5], ["Fe", "2c", 0.5, 0, 0.5], ["Fe", "2d", 0, 0, 0.5], ["Al", "4j", 0, 0.124, 0.5], ["Al", "4j", 0, 0.2499, 0.5], ["Al", "4j", 0, 0.3768, 0.5]], "relaxed_in": "r²SCAN", "starting_structure": "a calculated one from the Alexandria database"}, "values": {"mean_charges_e": {"Sc": 0.94, "Fe": -2.64, "Al": -2.35}, "charges_of_unlike_sites_e": {"Sc1": 0.89, "Sc2": 0.95, "Sc3": 1.0, "Sc4": 0.91, "Sc5": 0.85, "Sc6": 1.02, "Sc7": 0.91, "Sc8": 1.03, "Sc9": 0.88}, "mean_basin_volumes_Å3": {"Sc": 15.8, "Fe": 34.9, "Al": 36.7}, "electrons_outside_the_atoms_per_formula_unit": 1.58}, "ground_state": {"method": "r²SCAN", "program": "our DFT code", "energy_above_hull_meV_per_atom": 81, "magnetic_order": "ferrimagnetic"}, "notes_on_the_results": {"notes": ["The density has maxima away from the nuclei, whose 1.58 electrons per formula unit belong to no atom.", "The basins leave out 3% of the cell, where the density is under 0.001 electrons per bohr³ or belongs to no atom.", "The remaining notes are on the crystal's structure and ground state.", "The crystal's relaxation began in space group P4/mmm with 16 atoms in the primitive cell, and didn't keep that symmetry."]}, "run_times": {"this_property": ["Our DFT code, r²SCAN single point with Bader charges (32 atoms, 320 k-points, spin-polarised): 14 min on 16 vCPUs (Intel Xeon)."]}}